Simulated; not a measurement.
{"formula": "Ba3V2O8", "space_group": "R-3m", "property": "point defect", "of": {"defect": "Mo on V's site"}, "method": {"name": "r²SCAN supercell at one k-point, searched from several starting structures in PBEsol, relaxed in VASP, given its energies by single points in our DFT code, corrected for its size, and set against HSE06's band edges", "program": "VASP 6.6.1 for the supercells' structures, with our DFT code for their energies, our DFT code for the band edges and the permittivity, and pydefect 0.10.1 for the correction", "known_error": "Twenty donors' levels were 0.15 eV from measured ones on average, but the seven deeper than 0.1 eV were 0.4 off and the worst 1.4; formation energies were 0.5 eV off for Schottky and Frenkel pairs, nearly all in halides, and a like calculation of neutral oxygen vacancies was 0.8 eV off. All those tests but the oxygen vacancies' had VASP's energies for the supercells, and not our DFT code's. The cells weren't relaxed again in our DFT code, which would usually change the energies only slightly. A capture's relaxation and emission peak are more sensitive to that."}, "notes": ["Charges from +1 to −1 were calculated, in a supercell of 52 atoms whose images lie 9.8 Å apart. There, at one mean-value k-point, away from Γ, VASP relaxed nine defect structures with PBEsol, and then, with r²SCAN, the best at each charge that the defect held. A relaxation stops, often at its first step in the second functional, once it is predicted to gain under 4 meV more in the first or 8 meV in the second, and that gain is counted. One that runs out of steps may have up to 50 meV left. The size correction (after Kumagai and Oba) uses a static permittivity of 10 to 24 by axis.", "Where Mo has a partly filled d or f shell, its levels are less sure, since r²SCAN misplaces such a shell.", "Only the nearest neighbours are listed, so longer bonds may be left out. In such a compound of V, HSE06's gap may be too wide as well as too narrow, and the levels' depths err with it. The edges' error also passes into the formation energies of charged states, and of those with a shallow or localised carrier.", "The remaining notes are on the crystal's structure and ground state.", "In our tests on thirteen oxides of pentavalent V, the gap in r²SCAN was from 13% narrower than the measured one to 30% wider, and more often wider."], "structure": {"cell": {"a": 5.79, "c": 21.344}, "sites": [["Ba", "3a", 0, 0, 0], ["Ba", "6c", 0, 0, 0.2051], ["V", "6c", 0, 0, 0.4072], ["O", "6c", 0, 0, 0.3276], ["O", "18h", 0.161, 0.839, 0.5657]], "relaxed_in": "r²SCAN", "starting_structure": "a measured one from the Crystallography Open Database"}, "values": {"host_band_gap_eV": 5.38, "stable_charges": [1, 0], "transition_levels": [{"charges": "+1/0", "above_valence_band_eV": 4.43, "below_conduction_band_eV": 0.95}], "formation_energy_with_fermi_level_at_valence_band_top_eV": {"+1": -3.83, "0": 0.6}, "formation_energy_with_fermi_level_in_mid_gap_eV": -1.13, "growth_for_these_energies": {"favours_the_defect": "most", "chemical_potentials_from_elements_at_0_K_eV": {"Mo": -0.48, "V": -3.03}, "in_equilibrium_with": ["solid Ba₂MoO₅ (structure by analogy)", "solid BaMoO₃ from the Materials Project"]}, "unpaired_electrons": {"+1": 0, "0": 1}, "capture_of_a_carrier": {"charge_before": 0, "captures": "hole", "zero_phonon_line_eV": 4.43, "relaxation_energy_eV": 1.33, "mean_phonon_energy_meV": 75, "huang_rhys_factor": 17.7, "classical_barrier_to_nonradiative_capture_eV": 1.81, "emission_peak_if_radiative_eV": 3.1, "emission_width_at_300_K_eV": 0.79}}, "ground_state": {"method": "r²SCAN", "program": "our DFT code", "energy_above_hull_meV_per_atom": 0, "magnetic_order": "none"}, "notes_on_the_results": {"notes": ["Aligned by the mean electrostatic potential, HSE06's valence-band top lies 0.71 eV below r²SCAN's, and its conduction-band bottom 0.54 eV above r²SCAN's, whose gap is 4.14 eV with the supercell's settings. Unless it is said below, a deep level stays put while those edges move, so its depth changes by that edge's shift.", "The formation energies and levels are from single points in our DFT code with r²SCAN, at the same k-point, on the structures that VASP relaxed: the perfect cell's and the defect's at charges of +1 and 0. The elements' energies are our DFT code's too, as the chemical potentials are. The structures, the spins, the orbitals that decide which states count and the relaxation that follows a capture are VASP's. So are r²SCAN's own gap and band edges above, and the energy by which the perfect crystal traps a carrier, which therefore compares only roughly with the energies here. Any other structure's energy is VASP's, plus the two codes' difference at the nearest of those charges.", "At a charge of +1, it has 4 O at 1.76 Å, where V had 4 O at 1.71 Å. At a charge of 0, with one unpaired electron and 77% of the atoms' spin on one Mo, it has 4 O at 1.81 to 1.84 Å, where V had 4 O at 1.71 Å.", "At a charge of 0 the defect can capture a hole from the valence-band top, which frees 4.43 eV. The atoms then move, by 3.6 amu^½ Å in mass-weighted distance, and give 1.33 eV to phonons, so the emission peaks at 3.10 eV. Of that relaxation, 0.42 eV is the correction for the cell's size, mostly for the ions' polarisation beyond it. The motion and its forces are only those within the cell. By the forces that set off that motion, the phonons' mean energy is 75 meV, and so the Huang–Rhys factor is 18. That makes the band 0.74 eV wide at half its height in the cold, and 0.79 eV at 300 K. The two states' parabolas cross 1.8 eV up, which is the classical barrier to capture without light. Any error in HSE06's gap passes into these energies. Stiff modes rule the phonons' mean energy, so the Huang–Rhys factor is a lower bound. The hole is taken from its band's edge, though by this method it first traps itself in this crystal, by 0.68 eV, which would lower the zero-phonon line by as much. In our tests in GaN, this method's emission peaks were 0.15 to 0.9 eV too low.", "O₂ is taken as no richer than at 1000 K and 1 bar, and all else is at 0 K. With the Fermi level less than 3.83 eV above the valence-band top its energy is below zero, so it would form until it had pushed the Fermi level back."]}, "run_times": {"this_property": ["Our DFT code, r²SCAN single point, 4 runs: from 11 s (52 atoms, 1 k-point, charged cell) to 52 s (52 atoms, 1 k-point, spin-polarised) on 4 vCPUs (Intel Xeon), summing to 90 s.", "Our DFT code, HSE06 single point with band energies (13 atoms, 25 k-points, bands at 3 k-points): 24 s on 16 vCPUs (AMD EPYC).", "Our DFT code, r²SCAN single point with band energies (13 atoms, 108 k-points, bands at 4 k-points): 6 s on 4 vCPUs (AMD EPYC).", "Our DFT code, r²SCAN DFPT Γ-point phonons, permittivity and Born charges with their ground state (13 atoms, 4×4×4 k-mesh, 4×4×4 k-mesh for the density and further k-points of its own for the field's response): 41 s on 4 vCPUs (AMD EPYC 9R45).", "pydefect, finite-size charge corrections, 11 runs: 2 to 3 s each on 4 vCPUs, summing to 23 s.", "Its runs, timed or not, include those on the perfect crystal, and any on an element, but not those behind its hull of competing phases."]}}